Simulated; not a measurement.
{"series": "Core levels of the products of the adsorption of Hacac on the bare (110) faces of rutile oxides", "what_changes": "the metal", "about": "These values are gathered from the members' own records, and the series may have further members that aren't given here. A pair of members is compared in the methods that have both. The methods disagree on it if two put it in opposite orders, each by more than any stated margin, and it's otherwise too close to tell if one is within that margin. Signs are counted likewise. A percentage is null where the mean size is within the margin. Agreement between methods doesn't show that they're right.", "quantities": [{"quantity": "O 1s binding energy from the clean face's vacuum level, in eV", "methods_and_checks": ["Plane-wave PAW DFT in VASP 6.6.1, as the difference of total energies with and without a core hole, corrected on a surface for the hole's periodic images. Each functional takes the same structure, which r²SCAN+rVV10 in our DFT code relaxed, mostly from a learned potential's proposal. Each element's binding energies are tied to one measured line, so the functionals' agreement on their size shows little, and it's their changes between members that test them. The runs have a frozen core, and on our test molecules r²SCAN's 2p shifts of Al, Si, P and S were on average 6 to 7% larger than all-electron PySCF's, by up to 0.6 eV, and some metals' were off by as large a share or more. A small shift whose initial- and final-state parts nearly cancel can be off by a larger one. A member with unlike atoms of an element gives the sort that its note names. Unless the quantity names an element, that atom can be of another element from one member to the next, as the one that binds comes first. Outside metals each face has its own zero, its vacuum level, so a change of binding energy between faces includes that of their potentials, and spectra wouldn't show it as it stands. Members can differ in their site and coverage, and their own records have the known errors."], "members": [{"member": "bare rutile TiO₂(110)", "note": "1s of O in C5H7O2, bonded to C, and to Ti of the surface", "r²SCAN": 537.46, "HSE06": 537.46, "PBEsol": 537.47}, {"member": "bare rutile SnO₂(110)", "note": "1s of O in C5H7O2, bonded to C, and to Sn of the surface; its sort is unchecked against measurements", "r²SCAN": 537.73, "HSE06": 537.76, "PBEsol": 537.61}], "agreement": {"margin": 0.1, "all methods": {"on_each_member's_sign": {"agree": 2, "disagree": 0}, "on_each_pair's_order": {"agree": 1, "disagree": 0}}, "HSE06 against r²SCAN": {"on_each_member's_sign": {"agree": 2, "disagree": 0}, "on_each_pair's_order": {"agree": 1, "disagree": 0}, "mean_difference": 0.015, "mean_absolute_difference_as_percent_of_the_mean_size": 0.0, "mean_absolute_difference_in_changes_between_members_as_percent_of_their_mean_size": 11.1}, "PBEsol against r²SCAN": {"on_each_member's_sign": {"agree": 2, "disagree": 0}, "on_each_pair's_order": {"agree": 1, "disagree": 0}, "mean_difference": -0.055, "mean_absolute_difference_as_percent_of_the_mean_size": 0.0, "mean_absolute_difference_in_changes_between_members_as_percent_of_their_mean_size": 48.1}}}, {"quantity": "shift from free Hacac's O bonded to C, in eV", "methods_and_checks": ["Plane-wave PAW DFT in VASP 6.6.1, as the difference of total energies with and without a core hole, corrected on a surface for the hole's periodic images. Each functional takes the same structure, which r²SCAN+rVV10 in our DFT code relaxed, mostly from a learned potential's proposal. Each element's binding energies are tied to one measured line, so the functionals' agreement on their size shows little, and it's their changes between members that test them. The runs have a frozen core, and on our test molecules r²SCAN's 2p shifts of Al, Si, P and S were on average 6 to 7% larger than all-electron PySCF's, by up to 0.6 eV, and some metals' were off by as large a share or more. A small shift whose initial- and final-state parts nearly cancel can be off by a larger one. A member with unlike atoms of an element gives the sort that its note names. Unless the quantity names an element, that atom can be of another element from one member to the next, as the one that binds comes first. Outside metals each face has its own zero, its vacuum level, so a change of binding energy between faces includes that of their potentials, and spectra wouldn't show it as it stands. Members can differ in their site and coverage, and their own records have the known errors."], "members": [{"member": "bare rutile TiO₂(110)", "note": "1s of O in C5H7O2, bonded to C, and to Ti of the surface; counted from free Hacac's O bonded to C", "r²SCAN": 0.25, "HSE06": 0.27, "PBEsol": 0.14}, {"member": "bare rutile SnO₂(110)", "note": "1s of O in C5H7O2, bonded to C, and to Sn of the surface; counted from free Hacac's O bonded to C; its sort is unchecked against measurements", "r²SCAN": 0.52, "HSE06": 0.58, "PBEsol": 0.28}], "agreement": {"margin": 0.1, "all methods": {"on_each_member's_sign": {"agree": 2, "disagree": 0}, "on_each_pair's_order": {"agree": 1, "disagree": 0}}, "HSE06 against r²SCAN": {"on_each_member's_sign": {"agree": 2, "disagree": 0}, "on_each_pair's_order": {"agree": 1, "disagree": 0}, "mean_difference": 0.04, "mean_absolute_difference_as_percent_of_the_mean_size": 10.4, "mean_absolute_difference_in_changes_between_members_as_percent_of_their_mean_size": 14.8}, "PBEsol against r²SCAN": {"on_each_member's_sign": {"agree": 2, "disagree": 0}, "on_each_pair's_order": {"agree": 1, "disagree": 0}, "mean_difference": -0.175, "mean_absolute_difference_as_percent_of_the_mean_size": 45.5, "mean_absolute_difference_in_changes_between_members_as_percent_of_their_mean_size": 48.1}}}, {"quantity": "C 1s binding energy from the clean face's vacuum level, in eV", "methods_and_checks": ["Plane-wave PAW DFT in VASP 6.6.1, as the difference of total energies with and without a core hole, corrected on a surface for the hole's periodic images. Each functional takes the same structure, which r²SCAN+rVV10 in our DFT code relaxed, mostly from a learned potential's proposal. Each element's binding energies are tied to one measured line, so the functionals' agreement on their size shows little, and it's their changes between members that test them. The runs have a frozen core, and on our test molecules r²SCAN's 2p shifts of Al, Si, P and S were on average 6 to 7% larger than all-electron PySCF's, by up to 0.6 eV, and some metals' were off by as large a share or more. A small shift whose initial- and final-state parts nearly cancel can be off by a larger one. A member with unlike atoms of an element gives the sort that its note names. Unless the quantity names an element, that atom can be of another element from one member to the next, as the one that binds comes first. Outside metals each face has its own zero, its vacuum level, so a change of binding energy between faces includes that of their potentials, and spectra wouldn't show it as it stands. Members can differ in their site and coverage, and their own records have the known errors."], "members": [{"member": "bare rutile TiO₂(110)", "note": "1s of C in C5H7O2, bonded to O and 2 C", "r²SCAN": 292.89, "HSE06": 293.11, "PBEsol": 292.79}, {"member": "bare rutile SnO₂(110)", "note": "1s of C in C5H7O2, bonded to O and 2 C; its own record has a doubt; its sort is unchecked against measurements. Its energy was slow to settle, probably as electrons drifted into a level that the hole pulls down, so every functional's value may include some or all of that transfer.", "HSE06": 293.19, "PBEsol": 292.71}]}, {"quantity": "shift from free Hacac's C bonded to O and 2 C, in eV", "methods_and_checks": ["Plane-wave PAW DFT in VASP 6.6.1, as the difference of total energies with and without a core hole, corrected on a surface for the hole's periodic images. Each functional takes the same structure, which r²SCAN+rVV10 in our DFT code relaxed, mostly from a learned potential's proposal. Each element's binding energies are tied to one measured line, so the functionals' agreement on their size shows little, and it's their changes between members that test them. The runs have a frozen core, and on our test molecules r²SCAN's 2p shifts of Al, Si, P and S were on average 6 to 7% larger than all-electron PySCF's, by up to 0.6 eV, and some metals' were off by as large a share or more. A small shift whose initial- and final-state parts nearly cancel can be off by a larger one. A member with unlike atoms of an element gives the sort that its note names. Unless the quantity names an element, that atom can be of another element from one member to the next, as the one that binds comes first. Outside metals each face has its own zero, its vacuum level, so a change of binding energy between faces includes that of their potentials, and spectra wouldn't show it as it stands. Members can differ in their site and coverage, and their own records have the known errors."], "members": [{"member": "bare rutile TiO₂(110)", "note": "1s of C in C5H7O2, bonded to O and 2 C; counted from free Hacac's C bonded to O and 2 C (the mean of 2 such atoms, at 292.87 eV in r²SCAN)", "r²SCAN": 0.02, "HSE06": 0.07, "PBEsol": -0.06}, {"member": "bare rutile SnO₂(110)", "note": "1s of C in C5H7O2, bonded to O and 2 C; counted from free Hacac's C bonded to O and 2 C (the mean of 2 such atoms, at 292.87 eV in r²SCAN); its own record has a doubt; its sort is unchecked against measurements. Its energy was slow to settle, probably as electrons drifted into a level that the hole pulls down, so every functional's value may include some or all of that transfer.", "HSE06": 0.14, "PBEsol": -0.14}]}, {"quantity": "shift from free Hacac's C bonded to H and 2 C, in eV", "methods_and_checks": ["Plane-wave PAW DFT in VASP 6.6.1, as the difference of total energies with and without a core hole, corrected on a surface for the hole's periodic images. Each functional takes the same structure, which r²SCAN+rVV10 in our DFT code relaxed, mostly from a learned potential's proposal. Each element's binding energies are tied to one measured line, so the functionals' agreement on their size shows little, and it's their changes between members that test them. The runs have a frozen core, and on our test molecules r²SCAN's 2p shifts of Al, Si, P and S were on average 6 to 7% larger than all-electron PySCF's, by up to 0.6 eV, and some metals' were off by as large a share or more. A small shift whose initial- and final-state parts nearly cancel can be off by a larger one. A member with unlike atoms of an element gives the sort that its note names. Unless the quantity names an element, that atom can be of another element from one member to the next, as the one that binds comes first. Outside metals each face has its own zero, its vacuum level, so a change of binding energy between faces includes that of their potentials, and spectra wouldn't show it as it stands. Members can differ in their site and coverage, and their own records have the known errors."], "members": [{"member": "bare rutile TiO₂(110)", "note": "1s of C in C5H7O2, bonded to H and 2 C; counted from free Hacac's C bonded to H and 2 C", "r²SCAN": -0.07, "PBEsol": -0.12}, {"member": "bare rutile SnO₂(110)", "note": "1s of C in C5H7O2, bonded to H and 2 C; counted from free Hacac's C bonded to H and 2 C; its sort is unchecked against measurements", "r²SCAN": 0.04, "HSE06": 0.11, "PBEsol": -0.12}]}, {"quantity": "shift from free Hacac's C bonded to 3 H and C, in eV", "methods_and_checks": ["Plane-wave PAW DFT in VASP 6.6.1, as the difference of total energies with and without a core hole, corrected on a surface for the hole's periodic images. Each functional takes the same structure, which r²SCAN+rVV10 in our DFT code relaxed, mostly from a learned potential's proposal. Each element's binding energies are tied to one measured line, so the functionals' agreement on their size shows little, and it's their changes between members that test them. The runs have a frozen core, and on our test molecules r²SCAN's 2p shifts of Al, Si, P and S were on average 6 to 7% larger than all-electron PySCF's, by up to 0.6 eV, and some metals' were off by as large a share or more. A small shift whose initial- and final-state parts nearly cancel can be off by a larger one. A member with unlike atoms of an element gives the sort that its note names. Unless the quantity names an element, that atom can be of another element from one member to the next, as the one that binds comes first. Outside metals each face has its own zero, its vacuum level, so a change of binding energy between faces includes that of their potentials, and spectra wouldn't show it as it stands. Members can differ in their site and coverage, and their own records have the known errors."], "members": [{"member": "bare rutile TiO₂(110)", "note": "1s of C in C5H7O2, bonded to 3 H and C; counted from free Hacac's C bonded to 3 H and C (the mean of 2 such atoms, at 291.05 eV in r²SCAN, which lie from 290.88 to 291.21)", "HSE06": -0.17, "PBEsol": -0.24}, {"member": "bare rutile SnO₂(110)", "note": "1s of C in C5H7O2, bonded to 3 H and C; counted from free Hacac's C bonded to 3 H and C (the mean of 2 such atoms, at 291.05 eV in r²SCAN, which lie from 290.88 to 291.21); its sort is unchecked against measurements", "r²SCAN": -0.2, "HSE06": -0.12, "PBEsol": -0.36}]}, {"quantity": "shift from the substrate's own line, of a surface atom that the species has changed, in eV", "methods_and_checks": ["Plane-wave PAW DFT in VASP 6.6.1, as the difference of total energies with and without a core hole, corrected on a surface for the hole's periodic images. Each functional takes the same structure, which r²SCAN+rVV10 in our DFT code relaxed, mostly from a learned potential's proposal. Each element's binding energies are tied to one measured line, so the functionals' agreement on their size shows little, and it's their changes between members that test them. The runs have a frozen core, and on our test molecules r²SCAN's 2p shifts of Al, Si, P and S were on average 6 to 7% larger than all-electron PySCF's, by up to 0.6 eV, and some metals' were off by as large a share or more. A small shift whose initial- and final-state parts nearly cancel can be off by a larger one. A member with unlike atoms of an element gives the sort that its note names. Unless the quantity names an element, that atom can be of another element from one member to the next, as the one that binds comes first. Outside metals each face has its own zero, its vacuum level, so a change of binding energy between faces includes that of their potentials, and spectra wouldn't show it as it stands. Members can differ in their site and coverage, and their own records have the known errors."], "members": [{"member": "bare rutile TiO₂(110)", "note": "2p3/2 of surface Ti bonded to 5 O, and to O of the species; its own record has a doubt. Its energy was slow to settle, probably as electrons drifted into a level that the hole pulls down, so every functional's value may include some or all of that transfer.", "HSE06": 0.25, "PBEsol": 0.17}, {"member": "bare rutile SnO₂(110)", "note": "3d5/2 of surface Sn bonded to 5 O, and to O of the species; its sort is unchecked against measurements", "HSE06": 0.2}]}]}